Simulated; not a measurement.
{"material": "amorphous Sc₂O₃ on monolayer WSe₂", "family": "amorphous insulators on monolayer channels", "design": {"channel": "WSe2", "host": "Sc", "guest": null, "share": 0.3, "nitrogen": 0}, "what": "one periodic stack of amorphous Sc₂O₃ and monolayer WSe₂, with two interfaces", "formula": "Sc50W12H8O79Se24", "method": "A stack is periodic, with one perfect trigonal prismatic sheet of 12 formula units between the two faces of a film of the insulator. The film was melted and quenched alone by the learned potential PET-MAD, with every mass set to 25 u, and four hydrogens on each face, which extra anions balance (two H₂O in an oxide). Restraints kept it within 21 Å, the anions apart, and each hydrogen on an anion near its face. That potential, with D3's dispersion, laid the sheet on the film and set the stack's height. Then r²SCAN+rVV10 relaxed its atoms for up to about eight steps at Γ, and r²SCAN at one other k-point lined up the sheet and the film's middle by the potentials at their atoms. The insulator's edges are medians over 6 cells of the glass alone, which PET-MAD quenched and r²SCAN relaxed. They are from PBE0 with 1/ε∞ of exact exchange, in one snapshot of PET-MAD's zero-point and 300 K vibrations. The sheet is cut from the 2H crystal, as r²SCAN+rVV10 relaxes that. Its edges are the free sheet's in HSE06, each moved as spin–orbit coupling moves r²SCAN's. The code is our DFT code, but for the crystal, the spin–orbit shifts and the glass's ε∞, which are VASP's.", "check_against_measurements": {"summary": "This method failed its check, against 20 barriers for holes by photoemission on MoS₂ and WS₂ of one or more layers. A change of insulator was 1.31 eV off (root mean square), where 0.5 was allowed and predicting no change gives 1.28. The values were 1.0 eV off, and the worst, one each of TiO₂ and ZnO, 2.5 eV. Three changes of channel on silica were 0.95 eV off, against 0.57. Six conduction edges by internal photoemission were from 0.4 eV too low to 1.4 eV too high. These figures are from before hydrogen was tethered to the anions in the melt. The channel's gap, which the barrier for electrons subtracts, is unchecked, as are the density, the permittivity and the bonds.", "properties": {}}, "caveats": ["The barriers rest on the dipoles of the film's faces, which the potential and the assumed amount of hydrogen set, and the standard errors leave that out. The potential feels no long-range field, and nothing keeps a film unpolarised. So a stack's barriers are for the film's middle, between faces whose own can differ by 2 eV. An insulator that is grown on a sheet may meet it quite differently, and its screening of the sheet's gap isn't included.", "A stack has a gap if r²SCAN gives it over 0.3 eV at its one k-point. The others are averaged in, and the mean is unsound if they are the majority.", "By our own rule, a cell is partly crystallised if its cations' strongest Bragg peak is over half a perfect crystal's. Glassy ones have 0.15 to 0.4 of it, and some lie between.", "The hybrid's gaps of these glasses can miss those of real films by about 2 eV either way. Silica's is 9.9 eV against a measured 8.9 (Afanas'ev and Stesmans, 2000).", "The quick quench leaves defects in some films, such as molecules of water, or silicon with under four anions."], "this_stack": {"electron_barrier_ev": 1.796, "hole_barrier_ev": 2.218, "r2scan_gap_at_one_k_point_ev": 2.27}, "mean_of_all_stacks": {"electron_barrier_ev": 1.898, "hole_barrier_ev": 2.117, "percent_with_a_gap": 100.0}, "partly_crystallised": false, "strongest_bragg_peak_of_the_cations": 0.242, "closest_pair_across_without_hydrogen": {"atoms": "Se–O", "angstrom": 2.94}, "hydrogens_on_no_anion": 0, "quench_ps": 13.8, "structure_from_learned_potential": {"lattice_angstrom": [[11.424, 0.0, 0.0], [-5.712, 9.894, 0.0], [0.0, 0.0, 22.897]], "sites_fractional": [["W", 0.1511, 0.6511, 0.0609], ["Se", 0.8194, 0.3184, 0.9866], ["Se", 0.8166, 0.3175, 0.1316], ["W", 0.3179, 0.9837, 0.0599], ["Se", 0.9859, 0.6511, 0.9875], ["Se", 0.9837, 0.6505, 0.1329], ["W", 0.1505, 0.148, 0.0604], ["Se", 0.8174, 0.8152, 0.987], ["Se", 0.818, 0.8171, 0.133], ["W", 0.3205, 0.4843, 0.0619], ["Se", 0.9848, 0.1493, 0.9871], ["Se", 0.9823, 0.1461, 0.1312], ["W", 0.4851, 0.8167, 0.0603], ["Se", 0.1536, 0.4831, 0.9901], ["Se", 0.1502, 0.4816, 0.1329], ["W", 0.485, 0.3165, 0.0604], ["Se", 0.1511, 0.9829, 0.9871], ["Se", 0.1511, 0.9827, 0.133], ["W", 0.6512, 0.6507, 0.0607], ["Se", 0.3165, 0.317, 0.9893], ["Se", 0.3188, 0.315, 0.133], ["W", 0.8167, 0.9815, 0.0592], ["Se", 0.4843, 0.6492, 0.988], ["Se", 0.4862, 0.6519, 0.1339], ["W", 0.6508, 0.1502, 0.0591], ["Se", 0.3177, 0.8159, 0.9878], ["Se", 0.319, 0.8181, 0.1323], ["W", 0.8184, 0.485, 0.0597], ["Se", 0.4838, 0.1502, 0.9871], ["Se", 0.4853, 0.15, 0.1324], ["W", 0.9843, 0.8167, 0.0601], ["Se", 0.6505, 0.4843, 0.9884], ["Se", 0.6517, 0.4834, 0.1331], ["W", 0.9831, 0.3147, 0.0603], ["Se", 0.6503, 0.9824, 0.987], ["Se", 0.6525, 0.9849, 0.1321], ["O", 0.5731, 0.1529, 0.2937], ["O", 0.4976, 0.0775, 0.7234], ["O", 0.3347, 0.8028, 0.404], ["Sc", 0.864, 0.4207, 0.4647], ["O", 0.9627, 0.0166, 0.5355], ["Sc", 0.3292, 0.9654, 0.4353], ["O", 0.1579, 0.3927, 0.8164], ["Sc", 0.7327, 0.8429, 0.3373], ["O", 0.4452, 0.3259, 0.8734], ["O", 0.5281, 0.752, 0.3486], ["O", 0.7325, 0.7668, 0.7624], ["Sc", 0.5887, 0.3401, 0.8127], ["Sc", 0.4, 0.8612, 0.7254], ["O", 0.0101, 0.3975, 0.7206], ["Sc", 0.5816, 0.3157, 0.3438], ["O", 0.8924, 0.9121, 0.2819], ["Sc", 0.7182, 0.9847, 0.6334], ["Sc", 0.4817, 0.4294, 0.7127], ["Sc", 0.74, 0.7267, 0.6686], ["Sc", 0.3261, 0.675, 0.3385], ["Sc", 0.3099, 0.3458, 0.8124], ["Sc", 0.6813, 0.0826, 0.773], ["O", 0.7869, 0.3834, 0.3262], ["Sc", 0.8983, 0.2852, 0.6476], ["O", 0.4188, 0.1612, 0.3949], ["Sc", 0.7735, 0.2079, 0.3028], ["O", 0.582, 0.4354, 0.4145], ["O", 0.412, 0.2529, 0.7679], ["Sc", 0.1624, 0.5833, 0.5883], ["O", 0.8871, 0.7615, 0.4986], ["Sc", 0.8583, 0.523, 0.6922], ["O", 0.3124, 0.7648, 0.6278], ["O", 0.5604, 0.2221, 0.5539], ["O", 0.2089, 0.8323, 0.5034], ["Sc", 0.5212, 0.2772, 0.4708], ["O", 0.1117, 0.0058, 0.697], ["O", 0.4676, 0.3953, 0.5321], ["Sc", 0.0795, 0.9276, 0.5056], ["O", 0.5666, 0.0031, 0.5923], ["O", 0.8775, 0.9193, 0.4018], ["O", 0.0263, 0.6206, 0.6355], ["Sc", 0.4702, 0.7146, 0.6195], ["O", 0.7069, 0.6609, 0.3581], ["O", 0.4826, 0.9816, 0.4835], ["O", 0.3605, 0.5842, 0.4203], ["Sc", 0.6359, 0.4196, 0.5853], ["O", 0.1372, 0.9465, 0.4179], ["O", 0.3417, 0.0378, 0.6238], ["Sc", 0.5779, 0.1599, 0.6443], ["O", 0.7067, 0.972, 0.4666], ["O", 0.0734, 0.5501, 0.8665], ["O", 0.1876, 0.2128, 0.5869], ["O", 0.3247, 0.527, 0.5968], ["Sc", 0.8858, 0.1042, 0.4129], ["O", 0.3777, 0.715, 0.5193], ["O", 0.1199, 0.133, 0.8034], ["O", 0.3201, 0.6649, 0.7508], ["O", 0.1444, 0.2589, 0.2385], ["O", 0.2915, 0.7786, 0.2761], ["Sc", 0.3709, 0.9111, 0.5645], ["Sc", 0.0975, 0.8189, 0.6731], ["Sc", 0.2014, 0.6525, 0.4624], ["O", 0.9115, 0.7279, 0.7108], ["O", 0.0073, 0.2733, 0.3429], ["O", 0.7448, 0.5052, 0.857], ["Sc", 0.9634, 0.5605, 0.3381], ["Sc", 0.0842, 0.3884, 0.2637], ["O", 0.4904, 0.3991, 0.3008], ["O", 0.0612, 0.3841, 0.5962], ["O", 0.9552, 0.8425, 0.8255], ["O", 0.2668, 0.3452, 0.7199], ["Sc", 0.5278, 0.7121, 0.7619], ["Sc", 0.9275, 0.949, 0.7561], ["O", 0.8955, 0.2262, 0.2404], ["O", 0.8951, 0.2539, 0.4696], ["O", 0.4814, 0.3048, 0.6475], ["O", 0.6785, 0.2572, 0.4475], ["O", 0.5413, 0.8957, 0.7923], ["O", 0.8927, 0.5767, 0.4139], ["O", 0.7732, 0.5981, 0.6197], ["O", 0.8514, 0.9284, 0.6691], ["O", 0.2377, 0.8827, 0.7358], ["O", 0.4716, 0.5224, 0.792], ["O", 0.9403, 0.5556, 0.7777], ["O", 0.0486, 0.5443, 0.2582], ["Sc", 0.8689, 0.4373, 0.8479], ["Sc", 0.9735, 0.1111, 0.2785], ["Sc", 0.815, 0.6519, 0.7937], ["O", 0.2969, 0.1122, 0.4963], ["O", 0.0826, 0.1922, 0.445], ["Sc", 0.3556, 0.2004, 0.5767], ["O", 0.8639, 0.0819, 0.7799], ["Sc", 0.5015, 0.5428, 0.3685], ["Sc", 0.29, 0.3081, 0.2974], ["O", 0.7587, 0.3554, 0.639], ["Sc", 0.7483, 0.6157, 0.4392], ["Sc", 0.0245, 0.2392, 0.527], ["O", 0.7132, 0.258, 0.8182], ["O", 0.0478, 0.8619, 0.5923], ["Sc", 0.2289, 0.1564, 0.4142], ["Sc", 0.3199, 0.0842, 0.7167], ["O", 0.0355, 0.5663, 0.5188], ["Sc", 0.0178, 0.9069, 0.3465], ["O", 0.83, 0.1495, 0.5759], ["Sc", 0.1653, 0.3929, 0.4043], ["O", 0.7623, 0.4892, 0.5148], ["O", 0.1418, 0.1077, 0.3285], ["Sc", 0.6762, 0.1185, 0.5105], ["Sc", 0.3871, 0.5273, 0.5076], ["Sc", 0.0273, 0.0349, 0.6246], ["O", 0.6032, 0.6865, 0.4701], ["O", 0.667, 0.8019, 0.5863], ["O", 0.7756, 0.0468, 0.3367], ["Sc", 0.1365, 0.5427, 0.7796], ["O", 0.6778, 0.4779, 0.7409], ["O", 0.183, 0.4367, 0.4925], ["Sc", 0.1996, 0.3522, 0.6423], ["O", 0.7324, 0.1318, 0.6874], ["O", 0.1127, 0.547, 0.3859], ["O", 0.5358, 0.6099, 0.6767], ["O", 0.0546, 0.7625, 0.3146], ["O", 0.0146, 0.1895, 0.6703], ["O", 0.5589, 0.8439, 0.6856], ["O", 0.273, 0.4846, 0.3059], ["Sc", 0.5069, 0.8082, 0.4461], ["Sc", 0.7713, 0.8549, 0.5097], ["Sc", 0.9278, 0.6512, 0.5603], ["Sc", 0.0425, 0.2474, 0.7564], ["O", 0.3144, 0.3473, 0.3865], ["H", 0.3306, 0.8108, 0.238], ["H", 0.1278, 0.6326, 0.2504], ["H", 0.142, 0.7885, 0.2962], ["H", 0.4967, 0.0626, 0.2943], ["H", 0.1192, 0.5202, 0.8928], ["H", 0.0466, 0.8641, 0.8332], ["H", 0.4886, 0.3937, 0.9032], ["H", 0.0782, 0.1095, 0.8415]]}, "structure_after_r2scan": {"lattice_angstrom": [[11.424, 0.0, 0.0], [-5.712, 9.894, 0.0], [0.0, 0.0, 22.897]], "sites_fractional": [["W", 0.0987, 0.5551, 0.058], ["Se", 0.7659, 0.2201, 0.9858], ["Se", 0.763, 0.2185, 0.1318], ["W", 0.2655, 0.8869, 0.0585], ["Se", 0.9301, 0.5528, 0.9861], ["Se", 0.932, 0.5537, 0.1319], ["W", 0.0989, 0.0535, 0.0598], ["Se", 0.7647, 0.7206, 0.9862], ["Se", 0.7657, 0.72, 0.1329], ["W", 0.2667, 0.3862, 0.0593], ["Se", 0.9321, 0.0533, 0.9867], ["Se", 0.9327, 0.0546, 0.1329], ["W", 0.4324, 0.7199, 0.059], ["Se", 0.0989, 0.3855, 0.9866], ["Se", 0.0996, 0.39, 0.1304], ["W", 0.4322, 0.2191, 0.0588], ["Se", 0.098, 0.887, 0.9861], ["Se", 0.0988, 0.8859, 0.1322], ["W", 0.5996, 0.5539, 0.0597], ["Se", 0.2644, 0.2185, 0.9863], ["Se", 0.2676, 0.2198, 0.132], ["W", 0.7658, 0.8867, 0.0598], ["Se", 0.4326, 0.5533, 0.9864], ["Se", 0.4322, 0.5533, 0.1326], ["W", 0.598, 0.0529, 0.0584], ["Se", 0.2669, 0.7213, 0.9854], ["Se", 0.2652, 0.7201, 0.131], ["W", 0.7655, 0.3861, 0.0595], ["Se", 0.4319, 0.0533, 0.9852], ["Se", 0.4319, 0.0526, 0.1318], ["W", 0.9309, 0.7201, 0.0591], ["Se", 0.6003, 0.3865, 0.9875], ["Se", 0.5988, 0.386, 0.1326], ["W", 0.931, 0.2196, 0.0597], ["Se", 0.5997, 0.8862, 0.9861], ["Se", 0.5981, 0.8869, 0.1322], ["O", 0.5901, 0.1738, 0.296], ["O", 0.5106, 0.1034, 0.7242], ["O", 0.3495, 0.8255, 0.4043], ["Sc", 0.8792, 0.4472, 0.4643], ["O", 0.976, 0.0418, 0.5357], ["Sc", 0.3431, 0.9882, 0.4344], ["O", 0.1707, 0.4214, 0.8148], ["Sc", 0.7462, 0.8654, 0.3372], ["O", 0.4458, 0.3555, 0.875], ["O", 0.5421, 0.7768, 0.3499], ["O", 0.7453, 0.7956, 0.762], ["Sc", 0.5973, 0.3712, 0.8159], ["Sc", 0.4125, 0.8863, 0.725], ["O", 0.0161, 0.4257, 0.7215], ["Sc", 0.6003, 0.3373, 0.3458], ["O", 0.9065, 0.9317, 0.2826], ["Sc", 0.7308, 0.0116, 0.6342], ["Sc", 0.4968, 0.4563, 0.7125], ["Sc", 0.7534, 0.7537, 0.6683], ["Sc", 0.3406, 0.6981, 0.3382], ["Sc", 0.3203, 0.3735, 0.8106], ["Sc", 0.6903, 0.1117, 0.7739], ["O", 0.8064, 0.4064, 0.3259], ["Sc", 0.9099, 0.3117, 0.6475], ["O", 0.4315, 0.1846, 0.3955], ["Sc", 0.7918, 0.2309, 0.3022], ["O", 0.596, 0.4599, 0.4151], ["O", 0.4247, 0.2799, 0.7685], ["Sc", 0.1742, 0.61, 0.5899], ["O", 0.9017, 0.7862, 0.4988], ["Sc", 0.8702, 0.5476, 0.6948], ["O", 0.3274, 0.7913, 0.6276], ["O", 0.5758, 0.2477, 0.5534], ["O", 0.2242, 0.8584, 0.5037], ["Sc", 0.5324, 0.3004, 0.471], ["O", 0.1252, 0.0325, 0.6971], ["O", 0.4812, 0.4196, 0.5322], ["Sc", 0.0938, 0.9521, 0.5061], ["O", 0.5804, 0.0294, 0.5922], ["O", 0.8902, 0.9404, 0.4028], ["O", 0.0395, 0.6472, 0.637], ["Sc", 0.4846, 0.7408, 0.6187], ["O", 0.7201, 0.6836, 0.358], ["O", 0.4969, 0.0093, 0.4832], ["O", 0.3747, 0.6067, 0.4204], ["Sc", 0.6509, 0.4457, 0.585], ["O", 0.1508, 0.9693, 0.4185], ["O", 0.3581, 0.0658, 0.6242], ["Sc", 0.591, 0.1869, 0.6449], ["O", 0.7206, 0.9969, 0.4666], ["O", 0.0825, 0.5619, 0.8685], ["O", 0.2008, 0.2384, 0.5874], ["O", 0.3388, 0.5526, 0.5966], ["Sc", 0.8998, 0.1259, 0.4135], ["O", 0.3926, 0.74, 0.5187], ["O", 0.1296, 0.1606, 0.8016], ["O", 0.3315, 0.6904, 0.7507], ["O", 0.162, 0.2774, 0.2387], ["O", 0.313, 0.8089, 0.2757], ["Sc", 0.3852, 0.9389, 0.5645], ["Sc", 0.1076, 0.8444, 0.6744], ["Sc", 0.2167, 0.6767, 0.4632], ["O", 0.9221, 0.7531, 0.7115], ["O", 0.0242, 0.2988, 0.3421], ["O", 0.7537, 0.5355, 0.859], ["Sc", 0.9817, 0.5839, 0.3373], ["Sc", 0.1017, 0.4079, 0.2626], ["O", 0.5059, 0.4184, 0.3024], ["O", 0.075, 0.4108, 0.5969], ["O", 0.9669, 0.8724, 0.8259], ["O", 0.2828, 0.3736, 0.7192], ["Sc", 0.5405, 0.7386, 0.7618], ["Sc", 0.9379, 0.978, 0.7565], ["O", 0.9137, 0.2478, 0.2399], ["O", 0.9074, 0.2781, 0.4696], ["O", 0.4974, 0.3311, 0.6476], ["O", 0.6918, 0.2846, 0.4458], ["O", 0.5537, 0.9223, 0.7919], ["O", 0.9071, 0.6008, 0.4125], ["O", 0.7867, 0.6235, 0.6202], ["O", 0.8653, 0.9562, 0.6694], ["O", 0.2505, 0.9085, 0.7356], ["O", 0.4877, 0.5491, 0.7915], ["O", 0.9529, 0.5871, 0.7805], ["O", 0.0793, 0.5721, 0.2592], ["Sc", 0.8786, 0.4667, 0.8497], ["Sc", 0.9889, 0.1308, 0.2781], ["Sc", 0.8257, 0.6812, 0.795], ["O", 0.31, 0.1373, 0.497], ["O", 0.0957, 0.2164, 0.4454], ["Sc", 0.3694, 0.2275, 0.577], ["O", 0.8733, 0.1106, 0.78], ["Sc", 0.5143, 0.5629, 0.3682], ["Sc", 0.3057, 0.3277, 0.2986], ["O", 0.7712, 0.382, 0.6393], ["Sc", 0.7628, 0.6409, 0.439], ["Sc", 0.0376, 0.2654, 0.5272], ["O", 0.7226, 0.2894, 0.82], ["O", 0.0619, 0.8881, 0.5928], ["Sc", 0.241, 0.1788, 0.415], ["Sc", 0.3325, 0.1105, 0.7174], ["O", 0.0502, 0.5928, 0.5196], ["Sc", 0.0311, 0.9274, 0.3474], ["O", 0.8442, 0.1762, 0.5764], ["Sc", 0.1795, 0.4165, 0.404], ["O", 0.7787, 0.5153, 0.5148], ["O", 0.1531, 0.1287, 0.3301], ["Sc", 0.6899, 0.145, 0.5103], ["Sc", 0.3997, 0.5508, 0.508], ["Sc", 0.0409, 0.0613, 0.6251], ["O", 0.6178, 0.7117, 0.4705], ["O", 0.6817, 0.8292, 0.5869], ["O", 0.7951, 0.0705, 0.3362], ["Sc", 0.1464, 0.5713, 0.7801], ["O", 0.6915, 0.5047, 0.7421], ["O", 0.196, 0.4609, 0.4925], ["Sc", 0.2137, 0.3787, 0.6421], ["O", 0.7444, 0.1587, 0.6877], ["O", 0.1283, 0.5713, 0.3868], ["O", 0.5497, 0.6368, 0.6767], ["O", 0.0724, 0.7861, 0.3145], ["O", 0.0283, 0.2178, 0.6714], ["O", 0.5712, 0.8693, 0.6854], ["O", 0.2911, 0.5063, 0.3068], ["Sc", 0.5223, 0.8319, 0.446], ["Sc", 0.7858, 0.8801, 0.5101], ["Sc", 0.9418, 0.677, 0.5613], ["Sc", 0.0505, 0.2756, 0.7567], ["O", 0.3282, 0.3693, 0.3876], ["H", 0.3622, 0.8512, 0.2406], ["H", 0.1562, 0.6616, 0.2508], ["H", 0.1588, 0.8138, 0.2948], ["H", 0.5128, 0.084, 0.296], ["H", 0.1243, 0.5166, 0.8875], ["H", 0.0586, 0.8962, 0.8347], ["H", 0.4866, 0.432, 0.9011], ["H", 0.0923, 0.136, 0.8406]]}, "definitions": "The barrier for holes is the channel's valence edge less the insulator's, and that for electrons is the insulator's conduction edge less the channel's. By our own rule, the glass's valence edge passes over one filled level for every 20 anions, which in oxides usually puts it 0.2 to 0.7 eV under the highest, and with nitrogen can put it further. Its conduction edge passes over up to as many empty levels that are spread over fewer than ten atoms.", "run_times": ["r²SCAN and HSE06 on the channel in our DFT code, 2 runs (3 to 12 atoms): 24 to 45 s each on 16 vCPUs (AMD EPYC, Intel Xeon).", "melt, quench and vibrations of the glass with PET-MAD, 6 runs (105 atoms): 959 to 2,937 s each on 4 vCPUs (AMD EPYC, Intel Xeon).", "r²SCAN relaxation of the glass in our DFT code, 6 runs (105 atoms): 75 to 466 s each on 16 vCPUs (AMD EPYC, Intel Xeon).", "levels of the glass in our DFT code, once with HSE06 and twice with dielectric-dependent PBE0, 6 runs (105 atoms): 253 to 497 s each on 16 vCPUs (AMD EPYC).", "melt and quench of the film with PET-MAD, 16 runs (137 atoms): 1,564 to 3,142 s each on 4 vCPUs (AMD EPYC).", "relaxation of the sheet on the film with PET-MAD and D3, 16 runs (173 atoms): 366 to 597 s each on 4 vCPUs (AMD EPYC, Intel Xeon).", "r²SCAN+rVV10 relaxation of the stack in our DFT code, 16 runs (173 atoms): 78 to 291 s each on 16 vCPUs (AMD EPYC, Intel Xeon)."]}